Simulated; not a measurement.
{"formula": "Ni2MnGeO6", "space_group": "R3", "property": "lattice thermal conductivity", "of": {"temperature_K": 600}, "method": {"name": "the phonons' Boltzmann equation with three-phonon, four-phonon and isotope scattering but none by spins, and wave-like tunnelling between branches, on forces from r²SCAN+U", "program": "The DFT code, phono3py 4.13 and FourPhonon 1.3, with our own scripts for the force constants", "known_error": "In our test of r²SCAN near 300 K on 44 crystals that are bonded in three dimensions, it lay typically 13% above single crystals' measured values and 50% above polycrystals', and one in ten was off by a factor of 2. None of those was a metal or a magnet, or held hydrogen."}, "notes": ["The crystal is taken as perfectly ordered, and any mixing of its elements on one kind of site, as in a solid solution, would usually lower the conductivity, and greatly if their masses differ widely.", "The conductivity is a mean over directions, for the perfect lattice as it is at 0 K, whether or not that survives to this temperature.", "The force constants were fitted to the forces in 142 randomly displaced supercells, with Born charges found by perturbation theory with PBEsol+U, on the crystal as relaxed in that, with a U of 3.9 eV on Mn and 6.2 eV on Ni.", "The forces are those of the ferrimagnetic state that was calculated, at 0 K. Heat that the spins carry is left out, and so is their scattering of phonons. That scattering would lower the lattice's part, above all where the spins are disordered. In our test at 300 K, MnF₂, MnO and MnTe, and NiO and Fe₂O₃ with a U, came out at 0.7 to 1.4 times their measured conductivities, but Cr₂O₃ at 3.4 times.", "The strongest bonds set the cubic forces' share, which says little of a loosely held atom.", "The carriers' medians are weighted by the heat that each mode carries, and that of the free path needn't be the product of the other two. These medians follow whichever modes still carry the heat, so more scattering can raise them.", "Branches are counted from the lowest at each wavevector.", "The phonons' mesh has 1,089 wavevectors, and a listed mode's share of the heat is that of all its equivalent wavevectors together. The modes nearest Γ also stand for the longer waves that the mesh misses, so their shares, and those of the lowest frequencies, depend on the mesh.", "Tunnelling between branches is in the conductivity, and is left out of the shares of the heat and of the medians.", "An element's sites are numbered in the order in which the structure lists them.", "The heat capacity and the diffusivity too are the vibrations' alone.", "Wavevectors q are in the reciprocal axes of the conventional cell.", "The remaining notes are on the crystal's structure and ground state.", "In our tests on oxides, the gap in r²SCAN with a U missed measured ones by 0.5 eV on average, and was about as often too wide as too narrow.", "r²SCAN+U can choose the wrong magnetic order, or give one to a crystal that really has none."], "caution": "The crystal's structure or ground state is in some doubt; see the notes after the results.", "values": {"conductivity_W_per_m_K": 7.5, "conductivity_by_axis_W_per_m_K": {"a": 7.5, "b": 7.5, "c": 7.5}, "isotopically_pure_conductivity_W_per_m_K": 7.6, "conductivity_in_100_nm_grains_W_per_m_K": 5.5, "conductivity_by_axis_within_one_100_nm_grain_W_per_m_K": {"a": 5.5, "b": 5.5, "c": 5.3}, "frequency_below_which_heat_is_carried_in_100_nm_grains_cm-1": {"50%": 117, "90%": 258}, "percent_of_heat_by_the_lowest_three_branches_in_100_nm_grains": 78, "lattice_thermal_diffusivity_mm2_per_s": 1.9, "isochoric_heat_capacity_MJ_per_m3_K": 4.04, "heat_carriers": {"median_free_path_nm": 26, "median_speed_km_per_s": 4.2, "median_lifetime_ps": 5.7, "percent_of_heat_capacity_that_carries_half_the_heat": 0.65}, "frequency_below_which_heat_is_carried_cm-1": {"50%": 96, "90%": 237}, "percent_of_heat_by_frequency_cm-1": {"0 to 50": 15, "50 to 100": 38, "100 to 150": 24, "150 to 200": 10, "200 to 250": 5, "250 to 300": 4, "over 300": 4}, "percent_of_heat_by_branch": {"1": 25, "2": 28, "3": 31, "4": 2, "5": 1, "6": 1, "7 to 30": 11}, "modes_that_carry_the_most_heat": [{"branch": 3, "at": "q = (1/11, 0, 0)", "equivalent_wavevectors": 6, "frequency_cm-1": 57, "speed_km_per_s": 8.0, "lifetime_ps": 21, "percent_of_heat": 7.5}, {"branch": 3, "at": "q = (0, 0, 1/3)", "equivalent_wavevectors": 2, "frequency_cm-1": 63, "speed_km_per_s": 7.4, "lifetime_ps": 32, "percent_of_heat": 4.6}, {"branch": 2, "at": "q = (1/11, 0, 0)", "equivalent_wavevectors": 6, "frequency_cm-1": 33, "speed_km_per_s": 4.7, "lifetime_ps": 24, "percent_of_heat": 2.9}, {"branch": 1, "at": "q = (1/11, 0, 0)", "equivalent_wavevectors": 6, "frequency_cm-1": 30, "speed_km_per_s": 4.3, "lifetime_ps": 28, "percent_of_heat": 2.9}, {"branch": 3, "at": "q = (1/11, 0, 1/3)", "equivalent_wavevectors": 6, "frequency_cm-1": 86, "speed_km_per_s": 7.6, "lifetime_ps": 8.2, "percent_of_heat": 2.7}, {"branch": 1, "at": "q = (0, 1/11, 1/3)", "equivalent_wavevectors": 6, "frequency_cm-1": 47, "speed_km_per_s": 4.2, "lifetime_ps": 26, "percent_of_heat": 2.6}, {"branch": 2, "at": "q = (0, 1/11, 1/3)", "equivalent_wavevectors": 6, "frequency_cm-1": 49, "speed_km_per_s": 4.5, "lifetime_ps": 22, "percent_of_heat": 2.5}, {"branch": 3, "at": "q = (1/11, 1/11, 0)", "equivalent_wavevectors": 6, "frequency_cm-1": 97, "speed_km_per_s": 7.7, "lifetime_ps": 8.6, "percent_of_heat": 2.3}], "heat_capacity_weighted_anharmonic_linewidth_percent_of_frequency": 2.7, "cubic_forces_at_classical_thermal_displacements_percent_of_harmonic": 19, "four_phonon_percent_of_heat_carrying_phonons_scattering": 5, "tunnelling_percent_of_conductivity": 8}, "structure": {"cell": {"a": 4.963, "c": 13.244}, "sites": [["Ni", "3a", 0, 0, 0], ["Ni", "3a", 0, 0, 0.4997], ["Mn", "3a", 0, 0, 0.204], ["Ge", "3a", 0, 0, 0.7065], ["O", "9b", 0.0462, 0.3471, 0.7729], ["O", "9b", 0.0485, 0.6997, 0.2742]], "relaxed_in": "r²SCAN+U (U = 2.4 eV on Ni and 1.7 eV on Mn)", "starting_structure": "a calculated one from the Alexandria database"}, "ground_state": {"method": "r²SCAN+U", "program": "dft", "energy_above_hull_meV_per_atom": 79, "magnetic_order": "ferrimagnetic", "kind_of_order_is_decided_in_this_method": false}, "notes_on_the_results": {"notes": ["The conductivity would be 5% higher without four-phonon scattering, and unchanged in the relaxation-time approximation.", "Our own correction for the longest sound waves, which phono3py's mesh samples poorly, gives 13% of the conductivity.", "The grains' walls are taken to scatter every phonon. The conductivity in grains includes 0.57 W/(m K) of tunnelling, which was calculated again with the walls' scattering added to the modes' widths. The values by axis within one grain include tunnelling.", "Tunnelling isn't calculated again for the mean values without four-phonon scattering and with one isotope of each element, but is held at 0.57 W/(m K).", "By the fitted force constants, the lowest optical mode at Γ is 202 cm⁻¹, moving the atoms mostly along c, with 68% of its kinetic energy on Ni (46% on Ni1 and 22% on Ni2) and 24% on Ge; and the lowest mode of the waves that double the cell, at q = (0, 0, 3/2), is 144 cm⁻¹, moving the atoms mostly perpendicular to c, with 42% of its kinetic energy on Ni (32% on Ni2 and 10% on Ni1), 33% on Ge and 19% on O (17% on O1). A mode can be low because its atoms are heavy, so these shares needn't show which atom is held most loosely.", "A separate calculation of its harmonic spectrum, by frozen waves, found no imaginary mode at its own wavevectors.", "The remaining notes are on the crystal's structure and ground state.", "The magnetic order is undecided, since the lowest states are too close to rank with confidence."]}, "run_times": {"this_property": ["Drawing of randomly displaced supercells: 2 s on 4 vCPUs (AMD EPYC).", "r²SCAN+U single point, 146 runs (spin-polarised): from 11 s (30 atoms, 24 k-points) to 61 s (50 atoms, 50 k-points) on 16 vCPUs, summing to 48 min.", "PBEsol+U single point, 3 runs (10 atoms, spin-polarised): from 8 s (100 k-points) to 28 s (8×8×8 k-mesh) on 4 vCPUs (AMD EPYC), summing to 59 s.", "PBEsol+U relaxation (10 atoms, 6×6×6 k-mesh, spin-polarised, 6 steps): 10 s on 16 vCPUs (AMD EPYC).", "PBEsol+U single point with band energies (10 atoms, 432 k-points, bands at 246 k-points, spin-polarised): 17 s on 16 vCPUs (AMD EPYC).", "PBEsol+U single point with band energies, 2 runs (10 atoms, 432 k-points, spin-polarised): 24 s (bands at 30 k-points) and 29 s (bands at 40 k-points) on 4 vCPUs (AMD EPYC).", "PBEsol+U DFPT permittivity and Born charges with their ground state (10 atoms, 196 k-points, further k-points of its own for the field's response, spin-polarised): 27 s on 16 vCPUs (AMD EPYC).", "phono3py and FourPhonon, phonon Boltzmann transport with three-phonon scattering and randomly sampled four-phonon processes, after a fit of force constants to given forces (10 atoms, 1,089 three-phonon q-points): 5.2 min on 16 vCPUs (AMD EPYC).", "Together these used 15 vCPU-hours."]}}